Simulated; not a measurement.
{"title": "Selective deposition: binding and first reactions of Mo(PhEt)₂ [bis(ethylbenzene)molybdenum] on β-Si₃N₄(0001) with 6.0 OH and 6.0 NH per nm²", "notation": "A star marks what is bound to the surface. ·H marks a molecule or ligand that has taken up a hydrogen. PhEt is ethylbenzene.", "series": [{"series": "Selective deposition: Mo(PhEt)₂ [bis(ethylbenzene)molybdenum] on each surface", "what_changes": "the surface"}, {"series": "Selective deposition: each precursor on β-Si₃N₄(0001) with 6.0 OH and 6.0 NH per nm²", "what_changes": "the precursor"}], "method": {"slab": "The slab was cut from the bulk crystal, with five atomic planes. Its lowest layers are held at the bulk's places, and their cut bonds are capped with H. Its top was annealed with the learned potential PET-MAD-S 1.6, and r²SCAN+rVV10 then chose among several forms. For this record DFT relaxed all but the 60 held atoms of the slab's 150 (Si₄₅N₆₀H₃₆O₉), in a periodic cell of 13.16 by 13.16 Å at 120° (1.50 nm²) that is 30 Å high.", "dft": "Plane-wave PAW DFT, with a cutoff of 540 eV (around which the plane waves fade out), the Γ point alone, Gaussian smearing of 0.01 eV and a dipole correction. Each gas is one molecule in a box, at the same cutoff. Structures were converged on r²SCAN+rVV10's own forces, to 0.03 eV/Å unless a doubt says otherwise, by our optimiser, in which a learned potential only chooses the next point. Each energy is then a single point with a search for lower electronic states, magnetic ones included. The values in HSE06-D3(BJ), optB88-vdW, rev-vdW-DF2 and ωB97M-V are such single points on r²SCAN+rVV10's structures, and not those methods' own minima or saddles. ωB97M-V was run only where r²SCAN+rVV10 gives the slab a gap of over 1.2 eV in all the states concerned.", "search_for_poses": "Poses of the whole molecule were proposed by the learned potential PET-MAD-S 1.6.0 and another learned potential, from 240 starts and by brief heating. DFT relaxed 7 of the lowest. The bound state is the lowest that stayed whole, of those and of the reactions' own starts, and a lower one may exist.", "search_for_reactions": "The sorts of reaction were chosen by rule, from the molecule's groups and the face's sites. Each was searched with the potential PET-MAD (PET-MAD-S 1.6, learned from r²SCAN without spin), with D3(BJ) added, from many docked starts at a few sites of each kind and from the lowest poses, by climbing from half-made bonds and by driving them. A second search with a learned potential proposed further paths. DFT followed the likeliest paths of the likeliest sorts, going by their tops and by how firmly their products are held. A product is its own path's, where one was joined, and a lower one may lie at another site. A saddle has a negative curvature in DFT, and was followed down on both sides. No barrier was searched for between the gas, the bound state and a path's own start. A lower path, or another reaction altogether, may exist.", "warnings": "The optimiser's points go through the program's interface for dynamics, which can warn of a trajectory's energy whenever the search jumps to an unrelated structure. A real change of electronic state at a given structure shows against its single point, and is then listed as a doubt.", "states": "All of these are r²SCAN+rVV10's, unless a key names another method. An atom's number is its place in the cell, and a bonded neighbour is any atom within about 1.3 times the sum of the covalent radii, which at a saddle can be a mere contact. Energies count from the surface before the step, with any arriving gas far away. An imaginary wavenumber is from DFT's curvature along a direction that the optimiser's model gave, so its size is a lower limit. A slab's gap and edges are those of the whole thin slab at its k-points, surface states and underside included, so they aren't the material's own. Where a molecule has no bound empty level, its LUMO is a state of its box. The dipole is the whole cell's, and is positive where its positive end is on top. Lists of vibrations hold the other atoms still, and so can give a smaller imaginary one. Positions are those of the molecule and the atoms that hold it, with the vacuum along +z."}, "known_errors": ["This method's transition states missed our check against measurements: r²SCAN+rVV10 put 18 of 19, mostly of small molecules on silicon and metals, lower against the gas than experiments do, and was off by 0.38 eV on average (76% of their mean size, or 3.7 decades in a rate at 250 °C), and rev-vdW-DF2 by 0.30 eV (59%). A second check judged r²SCAN+rVV10's mean errors by pass marks that we fixed beforehand. Its measurements are mostly of small molecules, and its desorptions mostly of weakly bound ones, near 200 K. The 55 free-energy barriers to desorption from metals were 22% off, mostly too high, which passes, but is no better than guessing one value for all (rev-vdW-DF2 was 30% off, mostly too low, and misses). Without Au and Ag r²SCAN+rVV10's error is 32%, which would miss. The 31 on bare oxides and graphite were 18% off, which passes (rev-vdW-DF2 was 29% off, and misses). The 20 prefactors of desorption were 1.5 decades off, mostly too high, which only just passes, but is no better than guessing one value for all. The 16 free-energy barriers to a first reaction on metals were 26% off, mostly too low, which misses (rev-vdW-DF2 was 26% off, mostly too low, and misses). The 14 free-energy barriers to a layer's decomposition on metals were 51% off, mostly too high, which misses, and is no better than guessing one value for all (rev-vdW-DF2 was 50% off, and misses). The worst was four times too high, in a perfect layer that left its fragments no free site, and 3 more layers gave no value. The 10 chances that a precursor reacts at a collision were 4.2 decades off, too high in 8, which misses, and is no better than guessing one value for all (rev-vdW-DF2 was 4.0 decades off, too high in 8, and misses). About half of those references are our estimates from the dose that saturates a face, whereas the calculation is for its best site. The 12 chances that H₂ or CH₄ reacts at a collision with a metal were 1.6 decades off, too high in 12, which passes (rev-vdW-DF2 was 1.0 decades off, too high in 10, and passes). The 43 full layers' densities were 27% off, which misses. On metals the outcome was right for 42 of 43 molecules that react on heating, and 18 of 27 that leave whole, which misses. Another 5 of its slowest cases hadn't ended. No rate was checked for a precursor of Mo, Ru or Hf, on a native oxide, or for any precursor on a layer.", "In r²SCAN+rVV10, 39 bound states moved by 0.02 eV on average (1% of the binding), and by 0.2 eV at most. The tops of 34 fastest reactions moved by 0.11 eV (11% of the barrier): four were lower by 0.1 to 0.5 eV, and three were higher, the worst by 0.8 and 1.2 eV. Once a slower reaction's top fell by 0.5 eV, which made it the fastest. Both searches share their potentials and their rules for sites, so they can miss the same path.", "Outside the rates, energies are electronic ones, extrapolated to no smearing, with no zero-point, thermal or entropy terms and no spin–orbit coupling. They hold for this slab and coverage, and the slab's size wasn't varied for this case.", "The face is one ideal slab, without steps, defects or impurities other than any that its description names, and it carries one such molecule in each cell.", "These are calculated steps on ideal slabs, and no forecast of whether or where a film grows, even where the methods agree. A rule that we built on such steps called 22 of 50 published cases of selective deposition rightly (44%), where always saying “no selectivity” gets 25.", "The hydroxylated Si₃N₄ slab isn't in its lowest form. The values here count from the slab as it was prepared, unless they say otherwise."], "binding": {"value": {"quantity": "adsorption energy, which is negative where it binds. With its sign turned it's the barrier to desorption, if none lies in the way of adsorption", "eV": {"r²SCAN+rVV10": -0.93, "HSE06-D3(BJ)": -0.99, "optB88-vdW": -1.1, "rev-vdW-DF2": -0.8, "ωB97M-V": -1.03}, "agreement": "The slab's 5 methods with dispersion agree on the sign, and span 0.30 eV, or 32% of r²SCAN+rVV10's value."}, "relaxed_poses_above_the_lowest_in_r²SCAN+rVV10_eV": "0.00, 0.04, 0.22, 0.24, 1.55, 1.71, 1.81. These are the relaxations' own energies, before any search for a lower magnetic state.", "shortest_distances_Å": {"its Mo to the face's H": 2.63}, "states": {"the surface alone": {"bonded_neighbours_Å": {"H144": "O141 0.97"}, "bader_charges_e": {"H144": 0.61}, "gap_eV": {"r²SCAN+rVV10": 4.69, "HSE06-D3(BJ)": 5.07}, "band_edges_from_the_vacuum_eV": {"r²SCAN+rVV10": {"highest_filled": -6.61, "lowest_empty": -1.92}, "HSE06-D3(BJ)": {"highest_filled": -7.25, "lowest_empty": -2.17}}, "dipole_e_Å": -1.2}, "the free molecule": {"bonded_neighbours_Å": {"Mo151": "12 C at 2.27 to 2.28", "C177": "H187 1.09, C176 1.42, C172 1.42, Mo151 2.27"}, "bader_charges_e": {"Mo151": 1.01, "C177": -0.12}, "homo_lumo_gap_eV": {"r²SCAN+rVV10": 1.87, "HSE06-D3(BJ)": 2.75}}, "the bound molecule": {"bonded_neighbours_Å": {"H144": "O141 0.99", "Mo151": "12 C at 2.27 to 2.30", "C177": "H187 1.09, C172 1.42, C176 1.42, Mo151 2.29"}, "bader_charges_e": {"H144": 0.6, "Mo151": 0.98, "C177": -0.13, "sum over the atoms from the gas": 0.09}, "gap_eV": {"r²SCAN+rVV10": 1.99, "HSE06-D3(BJ)": 2.45}, "dipole_e_Å": -0.56}}, "vibrations": {"method": "r²SCAN+rVV10, harmonic, with imaginary wavenumbers written as negative", "moving_atoms": "C16H20Mo", "zero_point_energy_less_the_reactants_eV": 0.04, "wavenumbers_per_cm": [3174, 3172, 3162, 3159, 3150, 3146, 3143, 3140, 3130, 3124, 3098, 3098, 3089, 3088, 3064, 3062, 3023, 3020, 3012, 3012, 1547, 1527, 1508, 1498, 1495, 1484, 1483, 1480, 1475, 1472, 1468, 1464, 1431, 1427, 1419, 1404, 1390, 1389, 1337, 1331, 1330, 1327, 1266, 1257, 1215, 1211, 1160, 1157, 1149, 1140, 1094, 1085, 1071, 1065, 1025, 1022, 1020, 1019, 1002, 998, 969, 968, 933, 924, 920, 900, 882, 859, 846, 843, 822, 811, 792, 786, 773, 762, 673, 668, 645, 610, 590, 566, 502, 469, 461, 440, 434, 390, 376, 358, 349, 343, 334, 325, 243, 233, 229, 225, 171, 148, 118, 103, 100, 74, 67, 51, 50, 40, 22, 19, -11]}, "positions_Å": "O141 4.35 -2.58 14.22; H144 4.16 -2.75 15.17; Mo151 4.28 -2.60 17.79; C152 5.57 1.98 17.40; C153 5.88 0.49 17.53; C154 4.64 -0.33 17.71; C155 4.15 -0.67 19.00; C156 2.93 -1.38 19.15; C157 2.18 -1.75 18.01; C158 2.64 -1.40 16.72; C159 3.86 -0.69 16.58; H160 6.48 2.55 17.22; H161 4.88 2.16 16.57; H162 5.09 2.36 18.30; H163 6.56 0.32 18.37; H164 6.41 0.15 16.63; H165 4.74 -0.41 19.87; H166 2.59 -1.65 20.14; H167 1.25 -2.30 18.12; H168 2.05 -1.68 15.86; H169 4.22 -0.41 15.59; C170 8.88 -3.78 17.42; C171 7.75 -2.76 17.59; C172 6.42 -3.44 17.75; C173 5.85 -3.68 19.03; C174 4.63 -4.37 19.17; C175 3.94 -4.84 18.02; C176 4.50 -4.62 16.74; C177 5.73 -3.92 16.61; H178 9.84 -3.27 17.25; H179 8.98 -4.42 18.30; H180 8.69 -4.44 16.56; H181 7.72 -2.11 16.71; H182 7.94 -2.13 18.46; H183 6.36 -3.30 19.91; H184 4.20 -4.53 20.15; H185 3.00 -5.37 18.12; H186 3.98 -5.00 15.86; H187 6.16 -3.74 15.63"}, "reactions": [{"sort": "addition of the face's O–H to its PhEt ligand and its Mo", "equation": "O–H* + Mo(PhEt)₂ → O–Mo(PhEt)(PhEt·H)*", "reacting_bonds": {"where_the_path's_search_began": "at an OH bonded to one Si, with that group's own hydrogen", "bonds_to_form": ["H136–C174", "Mo151–O133"], "bonds_to_break": ["O133–H136"], "bonds_free_to_break_or_stay": ["Mo151–C174"]}, "outcome": "One saddle was found on the path.", "values": [{"quantity": "barrier, from the bound molecule to the highest saddle", "eV": {"r²SCAN+rVV10": 1.54, "HSE06-D3(BJ)": 1.64, "optB88-vdW": 1.4, "rev-vdW-DF2": 1.44, "ωB97M-V": 1.66}, "agreement": "The slab's 5 methods with dispersion span 0.26 eV, or 17% of r²SCAN+rVV10's value."}, {"quantity": "energy of the highest saddle, from the reactants apart", "eV": {"r²SCAN+rVV10": 0.61, "HSE06-D3(BJ)": 0.65, "optB88-vdW": 0.3, "rev-vdW-DF2": 0.65, "ωB97M-V": 0.63}, "agreement": "The slab's 5 methods with dispersion agree on the sign, and span 0.35 eV, or 57% of r²SCAN+rVV10's value."}, {"quantity": "reaction energy with all the products on the surface, from the reactants apart", "eV": {"r²SCAN+rVV10": -0.37, "HSE06-D3(BJ)": -0.27, "optB88-vdW": -0.6, "rev-vdW-DF2": -0.21, "ωB97M-V": -0.42}, "agreement": "The slab's 5 methods with dispersion agree on the sign, and span 0.39 eV, or 105% of r²SCAN+rVV10's value."}], "states": [{"state": "the path's start", "is": "a minimum", "energy_eV": -0.87, "lengths_Å": {"H136–C174": 2.58, "Mo151–O133": 3.61, "O133–H136": 0.99, "Mo151–C174": 2.3}, "bonded_neighbours_Å": {"O133": "H136 0.99, Si85 1.62", "H136": "O133 0.99", "Mo151": "12 C at 2.26 to 2.31", "C174": "H184 1.08, C175 1.41, C173 1.42, Mo151 2.30"}, "bader_charges_e": {"O133": -1.5, "H136": 0.6, "Mo151": 0.97, "C174": -0.11, "sum over the atoms from the gas": 0.09}, "gap_eV": {"r²SCAN+rVV10": 2.01, "HSE06-D3(BJ)": 2.37}, "dipole_e_Å": -0.6}, {"state": "the saddle", "is": "a saddle", "energy_eV": 0.61, "lengths_Å": {"H136–C174": 1.14, "Mo151–O133": 3.09, "O133–H136": 1.96, "Mo151–C174": 2.48}, "angles_deg": {"O133–H136–C174": 151, "Mo151–C174–H136": 73, "H136–O133–Mo151": 51, "C174–Mo151–O133": 64}, "imaginary_wavenumber_per_cm": 250, "bonded_neighbours_Å": {"O133": "Si85 1.58", "H136": "C174 1.14", "Mo151": "12 C at 2.22 to 2.48", "C174": "H184 1.10, H136 1.14, C173 1.48, C175 1.48, Mo151 2.48"}, "bader_charges_e": {"O133": -1.58, "H136": 0.09, "Mo151": 1.24, "C174": -0.02, "sum over the atoms from the gas": 0.8}, "gap_eV": {"r²SCAN+rVV10": 1.26, "HSE06-D3(BJ)": 2.17}, "dipole_e_Å": 0.28}, {"state": "the path's end", "is": "a minimum", "energy_eV": -0.37, "lengths_Å": {"H136–C174": 1.09, "Mo151–O133": 2.28, "O133–H136": 2.59, "Mo151–C174": 2.9}, "bonded_neighbours_Å": {"O133": "Si85 1.60, Mo151 2.28", "H136": "C174 1.09", "Mo151": "11 C at 2.25 to 2.41, O133 2.28", "C174": "H136 1.09, H184 1.10, C175 1.50, C173 1.50"}, "bader_charges_e": {"O133": -1.55, "H136": -0.01, "Mo151": 1.4, "C174": 0.11, "sum over the atoms from the gas": 0.82}, "gap_eV": {"r²SCAN+rVV10": 2.26, "HSE06-D3(BJ)": 3.11}, "dipole_e_Å": -0.07}], "vibrations_at_its_top": {"method": "r²SCAN+rVV10, harmonic, with imaginary wavenumbers written as negative", "moving_atoms": "C16H21MoO", "zero_point_energy_less_the_reactants_eV": 0.02, "wavenumbers_per_cm": [3250, 3196, 3192, 3177, 3173, 3167, 3162, 3151, 3136, 3114, 3106, 3099, 3098, 3070, 3068, 3026, 3021, 3020, 3015, 2959, 2584, 1576, 1529, 1524, 1515, 1498, 1494, 1489, 1487, 1483, 1477, 1468, 1464, 1446, 1431, 1429, 1401, 1398, 1394, 1338, 1334, 1329, 1329, 1323, 1271, 1261, 1220, 1199, 1177, 1168, 1148, 1144, 1103, 1094, 1092, 1072, 1067, 1031, 1020, 1017, 1002, 984, 973, 967, 960, 958, 944, 923, 904, 891, 864, 856, 844, 821, 808, 805, 801, 792, 780, 752, 671, 658, 614, 591, 575, 512, 489, 465, 438, 416, 384, 382, 367, 346, 336, 319, 305, 294, 274, 243, 220, 218, 209, 193, 166, 111, 93, 87, 77, 74, 62, 42, 36, 27, 17, 12, -271]}, "positions_Å": {"the saddle": "Si85 1.57 2.16 13.08; O133 2.15 1.32 14.29; H136 3.63 0.69 15.41; Mo151 2.26 0.97 17.36; C152 -2.52 0.72 17.70; C153 -1.15 0.08 17.47; C154 -0.05 1.07 17.63; C155 0.32 1.92 16.57; C156 1.27 2.97 16.75; C157 1.94 3.15 17.97; C158 1.62 2.27 19.04; C159 0.61 1.29 18.87; H160 -3.32 -0.02 17.58; H161 -2.60 1.14 18.71; H162 -2.70 1.52 16.98; H163 -1.12 -0.33 16.46; H164 -1.00 -0.75 18.17; H165 -0.11 1.76 15.59; H166 1.57 3.55 15.89; H167 2.66 3.95 18.09; H168 2.12 2.38 19.99; H169 0.40 0.60 19.69; C170 2.07 -3.80 17.70; C171 1.45 -2.40 17.78; C172 2.50 -1.35 17.63; C173 2.99 -1.04 16.37; C174 4.09 -0.09 16.08; C175 4.56 0.60 17.31; C176 4.09 0.29 18.57; C177 3.00 -0.61 18.75; H178 1.30 -4.57 17.82; H179 2.55 -3.95 16.73; H180 2.82 -3.95 18.47; H181 0.93 -2.27 18.73; H182 0.71 -2.29 16.98; H183 2.53 -1.52 15.52; H184 4.89 -0.50 15.44; H185 5.30 1.38 17.20; H186 4.47 0.83 19.43; H187 2.62 -0.82 19.74", "the path's end": "Si85 1.54 2.18 13.14; O133 2.01 1.37 14.43; H136 4.25 0.06 14.45; Mo151 2.12 1.32 16.71; C152 -2.58 0.66 17.65; C153 -1.21 0.15 17.19; C154 -0.14 1.19 17.32; C155 0.00 2.26 16.42; C156 0.96 3.30 16.57; C157 1.78 3.35 17.71; C158 1.59 2.34 18.69; C159 0.71 1.26 18.47; H160 -3.33 -0.12 17.55; H161 -2.55 0.98 18.69; H162 -2.89 1.50 17.03; H163 -1.28 -0.17 16.15; H164 -0.92 -0.73 17.78; H165 -0.58 2.23 15.51; H166 1.08 4.03 15.79; H167 2.48 4.16 17.86; H168 2.23 2.33 19.56; H169 0.65 0.46 19.20; C170 2.77 -3.18 18.14; C171 1.97 -1.89 17.95; C172 2.84 -0.81 17.39; C173 3.12 -0.76 16.04; C174 4.36 -0.08 15.52; C175 4.40 1.24 16.25; C176 4.20 1.24 17.63; C177 3.42 0.20 18.22; H178 2.15 -3.98 18.54; H179 3.18 -3.51 17.18; H180 3.61 -3.02 18.83; H181 1.53 -1.58 18.91; H182 1.15 -2.08 17.25; H183 2.60 -1.47 15.41; H184 5.27 -0.68 15.68; H185 4.89 2.11 15.82; H186 4.51 2.07 18.24; H187 3.23 0.20 19.28"}}, {"sort": "loss of its PhEt to the gas", "equation": "Mo(PhEt)₂ → Mo(PhEt)* + PhEt", "outcome": "DFT joined no sound path from the reactants to the product. A further search near the proposed top found a saddle.", "doubts": ["Some of these results are doubtful; see the notes after them."], "values": [{"quantity": "barrier, from the bound molecule to the highest saddle", "eV": {"r²SCAN+rVV10": 2.2, "HSE06-D3(BJ)": 2.32, "optB88-vdW": 2.21, "rev-vdW-DF2": 2.25, "ωB97M-V": 2.41}, "agreement": "The slab's 5 methods with dispersion span 0.21 eV, or 10% of r²SCAN+rVV10's value."}, {"quantity": "energy of the highest saddle, from the reactants apart", "eV": {"r²SCAN+rVV10": 1.27, "HSE06-D3(BJ)": 1.33, "optB88-vdW": 1.11, "rev-vdW-DF2": 1.46, "ωB97M-V": 1.38}, "agreement": "The slab's 5 methods with dispersion agree on the sign, and span 0.35 eV, or 28% of r²SCAN+rVV10's value."}], "states": [{"state": "the saddle", "lengths_Å": {"Mo151–O133": 2.63, "Mo151–C154": 2.79, "Mo151–C155": 2.26, "Mo151–C156": 2.29, "Mo151–C157": 3.1, "Mo151–C158": 3.44, "Mo151–C159": 3.22}, "imaginary_wavenumber_per_cm": 67, "bonded_neighbours_Å": {"O133": "H136 0.98, Si85 1.65", "Mo151": "8 C at 2.17 to 2.29", "C154": "C159 1.38, C155 1.42, C153 1.50", "C155": "H165 1.08, C154 1.42, C156 1.45, Mo151 2.26", "C156": "H166 1.09, C157 1.43, C155 1.45, Mo151 2.29", "C157": "H167 1.08, C158 1.36, C156 1.43", "C158": "H168 1.08, C157 1.36, C159 1.42", "C159": "H169 1.09, C154 1.38, C158 1.42"}, "bader_charges_e": {"O133": -1.48, "Mo151": 1.15, "C154": -0.04, "C155": -0.15, "C156": -0.18, "C157": -0.04, "C158": -0.03, "C159": -0.07}, "gap_eV": {"r²SCAN+rVV10": 1.64, "HSE06-D3(BJ)": 1.8}, "dipole_e_Å": -1.12}], "notes_on_the_results": {"doubts": ["Its saddle is that of one stage of the reaction, and wasn't joined to the reactants and the product, so a higher one may lie on the way.", "The surface after the step isn't the equation's product, since Mo151–N103 parted again as it relaxed."]}}], "other_sorts_that_were_searched": [{"sort": "addition of the face's N–H to its PhEt ligand and its Mo", "equation": "N–H* + Mo(PhEt)₂ → N–Mo(PhEt)(PhEt·H)*", "outcome": "DFT followed it, but its top, its product or its rate was unsound, so its values are left out. As calculated it wasn't clearly faster than those that are given, though it might be."}], "rates": {"about": "Rates are by transition-state theory, from each named method's energies on r²SCAN+rVV10's structures, with a value for each temperature. The spread is the range of the methods' logarithms. rev-vdW-DF2 and optB88-vdW are close kin, so their agreement shows little. Gases are ideal, with their translation, rigid rotation, symmetry number and spin. Calculated vibrations are r²SCAN+rVV10's harmonic ones, of the whole molecule and of the surface's light atoms that it engages. A small imaginary one counts as real, and any under 50 cm⁻¹ is raised to that. Estimated vibrations come from a rule of ours, which turns a gas's rigid motions into soft vibrations and is fitted to calculated ones, so their prefactors are only typical ones. On 919 calculated states, most of them outside that fit, it misses the free energy's thermal part by 12% on average (about 13-fold in a rate at 280 °C), and by far more with bulky ligands, so it's shifted to match a like calculated state where there is one. Every site is taken to cover 0.2 nm², to match the calculated one, to ignore its neighbours and to trap each molecule that strikes it while it's empty. Desorption follows from that by detailed balance. “At once” marks a constant over kT/h, about 10¹³ s⁻¹, where this theory fails and no spread is given. A reaction's rate is how fast an unreacted site is converted for good, if that were its only reaction. A product can fall back until its by-product leaves, or until a further step uses it up, which is assumed to take a second. Only the time that a site spends unreacted is counted, so a rate can exceed that step's. The rate includes the wait for a molecule, so it can't exceed the collisions, and methods that all reach that limit may still differ on the barrier. Tunnelling, other conformers and a weakly bound molecule's free gliding are left out, so the spread isn't the whole error. These are single steps on an ideal face, and not rates of growth.", "celsius": [150, 250, 350, 450], "gas_pressure_Pa": 10, "log10_collisions_with_a_site_per_second": [4.2, 4.1, 4.1, 4.0], "the_whole_molecule": {"vibrations": "calculated", "entropy_of_adsorption_J_per_mol_K_at_250_C_and_1_bar": -197, "desorption": {"log10_prefactor_per_second_at_250_C": 18.2, "arrhenius_activation_energy_eV_at_250_C": {"r²SCAN+rVV10": 0.81, "rev-vdW-DF2": 0.67, "optB88-vdW": 0.98, "HSE06-D3(BJ)": 0.87, "ωB97M-V": 0.91}, "log10_rate_constant_per_second": {"r²SCAN+rVV10": [8.6, 10.4, 11.6, 12.5], "rev-vdW-DF2": [10.2, 11.7, 12.7, "at once"], "optB88-vdW": [6.5, 8.8, 10.3, 11.3], "HSE06-D3(BJ)": [7.8, 9.8, 11.1, 12.1], "ωB97M-V": [7.3, 9.4, 10.8, 11.8], "spread": [3.7, 2.9, 2.4, null]}}, "log10_share_of_sites_taken_if_it_did_not_react": {"r²SCAN+rVV10": [-4.4, -6.3, -7.6, -8.5], "rev-vdW-DF2": [-6.0, -7.6, -8.7, -9.4], "optB88-vdW": [-2.4, -4.7, -6.2, -7.3], "HSE06-D3(BJ)": [-3.6, -5.7, -7.0, -8.0], "ωB97M-V": [-3.2, -5.3, -6.7, -7.8], "spread": [3.6, 2.9, 2.5, 2.1]}}, "reactions": [{"equation": "O–H* + Mo(PhEt)₂ → O–Mo(PhEt)(PhEt·H)*", "note": "By r²SCAN+rVV10 at 150 °C its product mostly falls back, so its rate rests on the assumed further step, and would be higher if that is quicker.", "vibrations": "calculated", "over_its_transition_state_from_the_bound_molecule": {"log10_prefactor_per_second_at_250_C": 12.8, "arrhenius_activation_energy_eV_at_250_C": {"r²SCAN+rVV10": 1.53, "rev-vdW-DF2": 1.43, "optB88-vdW": 1.39, "HSE06-D3(BJ)": 1.63, "ωB97M-V": 1.65}, "log10_rate_constant_per_second": {"r²SCAN+rVV10": [-5.4, -1.9, 0.4, 2.1], "rev-vdW-DF2": [-4.2, -0.9, 1.3, 2.9], "optB88-vdW": [-3.7, -0.6, 1.6, 3.1], "HSE06-D3(BJ)": [-6.6, -2.9, -0.3, 1.5], "ωB97M-V": [-6.8, -3.1, -0.5, 1.3], "spread": [3.1, 2.5, 2.1, 1.8]}}, "log10_reverse_rate_constant_per_second": {"r²SCAN+rVV10": [2.5, 4.6, 6.1, 7.1], "rev-vdW-DF2": [4.0, 5.8, 7.1, 8.0], "optB88-vdW": [3.5, 5.4, 6.7, 7.7], "HSE06-D3(BJ)": [3.2, 5.2, 6.6, 7.6], "ωB97M-V": [1.7, 4.0, 5.5, 6.7], "spread": [2.3, 1.8, 1.6, 1.3]}, "log10_rate_of_first_reaching_its_product_per_site_per_second": {"r²SCAN+rVV10": [-9.8, -8.2, -7.1, -6.3], "rev-vdW-DF2": [-10.2, -8.5, -7.4, -6.6], "optB88-vdW": [-6.1, -5.2, -4.6, -4.2], "HSE06-D3(BJ)": [-10.2, -8.5, -7.4, -6.6], "ωB97M-V": [-10.0, -8.4, -7.2, -6.4], "spread": [4.1, 3.3, 2.8, 2.4]}, "log10_rate_per_site_per_second_if_it_were_the_only_reaction": {"r²SCAN+rVV10": [-12.3, -12.9, -13.2, -13.5], "rev-vdW-DF2": [-14.2, -14.4, -14.5, -14.6], "optB88-vdW": [-9.5, -10.6, -11.3, -11.8], "HSE06-D3(BJ)": [-13.4, -13.8, -14.0, -14.1], "ωB97M-V": [-11.7, -12.4, -12.8, -13.1], "spread": [4.7, 3.8, 3.2, 2.8]}}, {"equation": "Mo(PhEt)₂ → Mo(PhEt)* + PhEt", "note": "Its final products' energy isn't known, so its rate is an upper limit.", "vibrations": "calculated and estimated", "over_its_transition_state_from_the_bound_molecule": {"log10_prefactor_per_second_at_250_C": 12.8, "arrhenius_activation_energy_eV_at_250_C": {"r²SCAN+rVV10": 2.18, "rev-vdW-DF2": 2.24, "optB88-vdW": 2.19, "HSE06-D3(BJ)": 2.31, "ωB97M-V": 2.4}, "log10_rate_constant_per_second": {"r²SCAN+rVV10": [-13.2, -8.2, -4.9, -2.4], "rev-vdW-DF2": [-13.8, -8.7, -5.3, -2.8], "optB88-vdW": [-13.3, -8.3, -4.9, -2.5], "HSE06-D3(BJ)": [-14.7, -9.4, -5.9, -3.3], "ωB97M-V": [-15.7, -10.3, -6.6, -3.9], "spread": [2.5, 2.1, 1.7, 1.5]}}, "log10_chance_that_a_colliding_molecule_reacts_before_it_leaves": {"r²SCAN+rVV10": [-21.8, -18.7, -16.5, -14.9], "rev-vdW-DF2": [-24.0, -20.5, -18.0, -16.2], "optB88-vdW": [-19.8, -17.1, -15.2, -13.8], "HSE06-D3(BJ)": [-22.5, -19.2, -17.0, -15.4], "ωB97M-V": [-23.1, -19.7, -17.4, -15.7], "spread": [4.2, 3.4, 2.8, 2.4]}, "log10_rate_per_site_per_second_if_it_were_the_only_reaction": {"r²SCAN+rVV10": [-17.6, -14.5, -12.4, -10.9], "rev-vdW-DF2": [-19.8, -16.3, -13.9, -12.2], "optB88-vdW": [-15.7, -13.0, -11.1, -9.8], "HSE06-D3(BJ)": [-18.3, -15.1, -12.9, -11.3], "ωB97M-V": [-18.9, -15.6, -13.3, -11.7], "spread": [4.1, 3.3, 2.8, 2.4]}}]}, "notes_on_the_results": {"doubts": ["The crystal's own narrow channels run straight through the slab, to its held back. Its lowest empty level lies at its back."]}, "run_times": ["placing of the adsorbate's starts, by geometry alone: 13 s on 4 vCPUs (Intel Xeon).", "relaxations with a learned potential, and not DFT, 2 runs (187 atoms): 1 to 94 s each on one shared H100.", "anneals by molecular dynamics, and relaxations with a learned potential, and not DFT, 3 runs (187 atoms): 42 to 70 s each on one shared H100.", "search for poses with the learned potential PET-MAD-S 1.6.0 and D3 (187 atoms): 2,187 s on 16 vCPUs (AMD EPYC).", "r²SCAN+rVV10 relaxation, with the learned potential PET-MAD choosing the steps, 19 runs (150 to 187 atoms): 42 to 3,239 s each on 16 vCPUs (AMD EPYC, Intel Xeon).", "r²SCAN+rVV10 single point, with a search for lower electronic states, 25 runs (150 to 187 atoms): 46 to 1,194 s each on 16 vCPUs (AMD EPYC, Intel Xeon).", "r²SCAN+rVV10 relaxation of a molecule in the DFT code, with the learned potential PET-MAD choosing the steps, 2 runs (37 atoms): 103 to 442 s each on 16 vCPUs (AMD EPYC).", "r²SCAN+rVV10 single point of a molecule in the DFT code, with a search for lower electronic states (37 atoms): 60 s on 16 vCPUs (AMD EPYC).", "search for the step's paths with the learned potential PET-MAD and D3(BJ), 3 runs (187 atoms): 5,602 to 16,764 s each on 32 vCPUs (AMD EPYC, Intel Xeon).", "first guesses at the step's saddles with the learned potential PET-MAD and D3(BJ), 3 runs (187 atoms): 686 to 837 s each on 16 vCPUs (AMD EPYC).", "searches for saddles and their ends with a learned potential, and not DFT, 7 runs (187 atoms): 28 to 889 s each on one shared H100.", "turning groups about their bonds, with no energies: 4 s on 4 vCPUs (AMD EPYC).", "checks of the proposed structures with the learned potential PET-MAD and D3(BJ) (187 atoms): 571 s on 8 vCPUs (AMD EPYC).", "r²SCAN+rVV10 search for saddles and their ends in the DFT code, with the learned potential PET-MAD choosing the steps, 4 runs (187 atoms): 2,508 to 14,928 s each on 32 vCPUs (AMD EPYC, Intel Xeon).", "search for the lowest product with the learned potential PET-MAD and D3(BJ) (187 atoms): 696 s on 16 vCPUs (AMD EPYC).", "r²SCAN+rVV10 relaxation of a molecule in the DFT code, with the learned potential PET-MAD choosing the steps (18 atoms): 36 s on 8 vCPUs (AMD EPYC).", "r²SCAN+rVV10 single point of a molecule in the DFT code, with a search for lower electronic states (18 atoms): 48 s on 8 vCPUs (AMD EPYC).", "r²SCAN+rVV10 search near a path's top in the DFT code, with the learned potential PET-MAD choosing the steps (187 atoms): 1,514 s on 16 vCPUs (AMD EPYC).", "rev-vdW-DF2 single point, with a search for lower electronic states, 4 runs (150 to 187 atoms): 41 to 490 s each on 16 vCPUs (AMD EPYC, Intel Xeon).", "optB88-vdW single point, with a search for lower electronic states, 4 runs (150 to 187 atoms): 40 to 300 s each on 16 vCPUs (AMD EPYC).", "HSE06-D3(BJ) single point, with a search for lower electronic states, 3 runs (169 to 187 atoms): 320 to 929 s each on 16 vCPUs (AMD EPYC, Intel Xeon).", "ωB97M-V single point, with a search for lower electronic states, 2 runs (187 atoms): 892 to 1,487 s each on 16 vCPUs (AMD EPYC).", "rev-vdW-DF2 single point of a molecule in the DFT code, with a search for lower electronic states (37 atoms): 53 s on 16 vCPUs (AMD EPYC).", "optB88-vdW single point of a molecule in the DFT code, with a search for lower electronic states (37 atoms): 33 s on 16 vCPUs (AMD EPYC).", "HSE06-D3(BJ) single point of a molecule in the DFT code, with a search for lower electronic states (37 atoms): 13 s on one H200.", "ωB97M-V single point of a molecule in the DFT code, with a search for lower electronic states (37 atoms): 24 s on one H200.", "rev-vdW-DF2 single point of a molecule in the DFT code, with a search for lower electronic states (18 atoms): 34 s on 8 vCPUs (AMD EPYC).", "optB88-vdW single point of a molecule in the DFT code, with a search for lower electronic states (18 atoms): 34 s on 8 vCPUs (AMD EPYC).", "HSE06-D3(BJ) single point of a molecule in the DFT code, with a search for lower electronic states (18 atoms): 44 s on 8 vCPUs (AMD EPYC).", "ωB97M-V single point of a molecule in the DFT code, with a search for lower electronic states (18 atoms): 97 s on 8 vCPUs (AMD EPYC).", "HSE06-D3(BJ) single point, with a search for lower electronic states (150 atoms): 17 s on one H200.", "ωB97M-V single point, with a search for lower electronic states (150 atoms): 26 s on one H200.", "a run of the DFT code that needed more memory, 2 runs (169 to 187 atoms): 753 to 5,591 s each on 16 vCPUs (AMD EPYC).", "ωB97M-V single point, with a search for lower electronic states (169 atoms): 1,920 s on 32 vCPUs (Intel Xeon).", "rev-vdW-DF2 single points on 3 structures in the DFT code, with a search for lower electronic states (187 atoms): 206 s on 16 vCPUs (AMD EPYC).", "optB88-vdW single points on 3 structures in the DFT code, with a search for lower electronic states (187 atoms): 187 s on 16 vCPUs (AMD EPYC).", "HSE06-D3(BJ) single points on 3 structures in the DFT code, with a search for lower electronic states (187 atoms): 2,082 s on 16 vCPUs (Intel Xeon).", "ωB97M-V single points on 3 structures in the DFT code, with a search for lower electronic states (187 atoms): 2,152 s on 32 vCPUs (AMD EPYC).", "r²SCAN+rVV10 search for saddles and their ends in the DFT code, with the learned potential PET-MAD choosing the steps, 2 runs (187 atoms): 2,213 to 10,748 s each on 16 vCPUs (AMD EPYC, Intel Xeon).", "rev-vdW-DF2 single points on 6 structures in the DFT code, with a search for lower electronic states (187 atoms): 2,550 s on 16 vCPUs (Intel Xeon).", "optB88-vdW single points on 6 structures in the DFT code, with a search for lower electronic states (187 atoms): 612 s on 16 vCPUs (AMD EPYC).", "HSE06-D3(BJ) single points on 6 structures in the DFT code, with a search for lower electronic states (187 atoms): 11,907 s on 16 vCPUs (Intel Xeon).", "r²SCAN+rVV10 force constants by finite differences in the DFT code, 19 runs (37 to 187 atoms): 175 to 2,213 s each on 16 vCPUs (AMD EPYC, Intel Xeon)."]}